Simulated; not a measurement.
{"formula": "ZnWO4", "space_group": "P2/c", "property": "sound speeds, the Debye temperature, and rough estimates of the thermal conductivity", "method": {"name": "Christoffel's equation for sound, starting from the crystal as relaxed in revPBE", "program": "dft", "in_general": "The elastic constants, from strained cells in the ground state's own method, give the speeds and the Debye temperature. Cahill's model gives the conductivity of a glass, and Slack's formula a rough one for the crystal, with no scattering calculated and the anharmonicity guessed from Poisson's ratio. In our test on 51 measured crystals, with r²SCAN's elastic constants, Slack's was typically off by a factor of 2.6, either way. The ground state's own program gives the stresses. Our own scripts fit the elastic constants to them, and apply the published formulas."}, "structure": {"cell": {"a": 4.786, "b": 5.948, "c": 4.962, "beta": 91.7}, "sites": [["Zn", "2e", 0, 0.1938, 0.25], ["W", "2f", 0.5, 0.6803, 0.25], ["O", "4g", 0.2471, 0.1328, 0.592], ["O", "4g", 0.2862, 0.3958, 0.0586]], "relaxed_in": "revPBE", "starting_structure": "a measured one from the Crystallography Open Database"}, "values": {"longitudinal_sound_speed_of_a_polycrystal_in_km/s": null, "shear_sound_speed_of_a_polycrystal_in_km/s": null, "Debye_mean_of_the_sound_speeds_in_km/s": null, "highest_sound_speed_in_any_direction_in_km/s": null, "lowest_sound_speed_in_any_direction_in_km/s": null, "acoustic_impedance_of_a_polycrystal_in_MRayl": null, "Debye_temperature_from_the_elastic_constants_in_K": null, "least_lattice_thermal_conductivity_at_300_K_by_Cahill's_model_in_W/(m_K)": null, "lattice_thermal_conductivity_at_300_K_by_Slack's_formula_in_W/(m_K)": null}, "notes_on_the_results": {"notes": ["Sound, from the elastic constants by the DFT code's revPBE: there are no speeds to give.", "Elastic constants in GPa (atoms relaxed under strains of about 1%, x along a and y in the plane of a and b): C₁₁ = 178, C₁₂ = 39.5, C₁₃ = 95.8, C₂₂ = 90.2, C₂₃ = 87.4, C₃₃ = 254, C₄₄ = 38.4, C₅₅ = 51.9, C₆₆ = −0.8, C₁₅ = 28.7, C₂₅ = 35.5, C₃₅ = 7.9, C₄₆ = 10.4.", "The crystal is mechanically unstable, and has no moduli: a strain in the proportions ε₄ = −0.2, ε₆ = 1 lowers its energy."]}, "run_times": {"this_calculation": ["revPBE relaxation in a fixed cell for the elastic constants, 6 runs (12 atoms, 144 k-points): from 11 s (6 steps) to 2.5 min (8 steps) on 16 vCPUs (Intel Xeon), summing to 5.3 min.", "revPBE relaxation in a fixed cell for the elastic constants, 3 runs (12 atoms, 144 k-points): from 6 s (1 step) to 42 s (8 steps) on 4 vCPUs, summing to 76 s.", "Together these used 90 vCPU-minutes."]}}